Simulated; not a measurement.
{"formula": "Na5RhO4", "space_group": "C2/m", "property": "magnetic ordering temperature, exchange couplings and magnons", "method": {"name": "r²SCAN fit to collinear orders' energies, with a classical Monte Carlo", "program": "The DFT code and UppASD 6.0.2", "known_error": "On insulators in our tests, it came within a quarter of the measured ordering temperature for 8 of 17, and was mostly too high."}, "notes": ["These values belong to the calculated collinear order, which may well not be the real one, and another order would have others.", "The couplings are from the energies of collinear orders, with the relaxed crystal held. 20 runs were made, in cells of up to 40 atoms. The k-meshes have 36 to 90 points.", "The model leaves out anisotropy, which can hold a collinear order against a small gain.", "The Curie–Weiss temperature is much rougher than an ordering temperature, and can have the wrong sign where couplings compete.", "A coupling's neighbours are the number of such pairs that an atom of its first site has, on average.", "With the same couplings, quantum spins S would have mean-field and Curie–Weiss temperatures (S + 1)/S times as large as these classical ones.", "The remaining notes are on the crystal's structure and ground state.", "r²SCAN can choose the wrong magnetic order, or give one to a crystal that really has none."], "caution": "Some of these results are doubtful; see the notes after them.", "values": {"neel_temperature_K": null, "mean_field_temperature_K": 16, "curie_weiss_temperature_K": -18, "model_keeps_the_order": false, "magnon_bandwidth_meV": null, "mean_spins_with_what_they_induce_μB": {"Rh": 2.0}, "chief_couplings": [{"pair": "Rh–Rh", "distance_Å": 5.46, "neighbours": 2, "spins": "opposed", "J_meV": -0.19}, {"pair": "Rh–Rh", "distance_Å": 5.5, "neighbours": 2, "spins": "parallel", "J_meV": -0.1}, {"pair": "Rh–Rh", "distance_Å": 5.7, "neighbours": 4, "spins": "half opposed", "J_meV": -0.06}, {"pair": "Rh–Rh", "distance_Å": 6.35, "neighbours": 2, "spins": "opposed", "J_meV": -1.92}, {"pair": "Rh–Rh", "distance_Å": 7.27, "neighbours": 4, "spins": "half opposed", "J_meV": -0.01}]}, "structure": {"cell": {"a": 5.465, "b": 10.009, "c": 5.497, "beta": 109.15}, "sites": [["Na", "2a", 0, 0, 0], ["Na", "4g", 0, 0.3008, 0], ["Na", "4h", 0, 0.1852, 0.5], ["Rh", "2d", 0, 0.5, 0.5], ["O", "8j", 0.2188, 0.3622, 0.729]], "relaxed_in": "r²SCAN", "starting_structure": "a calculated one, made by putting other elements into a structure from the Materials Project or the Crystallography Open Database and relaxing it with the learned potential PET-OMat"}, "ground_state": {"method": "r²SCAN", "program": "dft", "energy_above_hull_meV_per_atom": 27, "magnetic_order": "antiferromagnetic"}, "notes_on_the_results": {"notes": ["They are fitted to E = −Σ J e·e over pairs of unit vectors, so a positive J favours parallel spins. There are 7 couplings, out to 8.9 Å, which take in those of longer bonds. Of the couplings, 2 are too small to tell from none, and taken as none. The fit misses the energies by 0.01 meV per spin, where those energies span 4.4 meV per spin.", "All of one atom's couplings add up to: Rh +4.02 meV. In such a sum each counts as positive where it favours this order. In the model, parallel spins lie 4.4 meV per spin above this order, with the structure held.", "Cooled in UppASD, the model ends in a spiral or canted state, 0.01 meV per spin below this order. That gain is 0.7% of the cooled state's energy. In that state the Rh–Rh pairs at 5.70 Å that are parallel in this order have a mean cosine of −0.31, and the Rh–Rh pairs at 5.70 Å that are opposed in this order have a mean cosine of −0.28.", "In a classical Monte Carlo (UppASD) the cooled state orders at 3.8 K, against 16 K in mean field. Since that state isn't the collinear order that was calculated, only the mean-field figure, which is nearly the same for both, is given as a value. Many other orders have almost the same energy, and the order in which the simulated sample began may only be frozen in, so the Monte Carlo's figure is an upper bound.", "The remaining notes are on the crystal's structure and ground state.", "Without a U, the gap in r²SCAN of a compound with moments on an open d shell can be several times too narrow.", "The ground state leaves out spin–orbit coupling, which is strong on Rh, and can change or remove the moments, and with them the order and any gap."]}, "run_times": {"this_property": ["r²SCAN single point, 20 runs (spin-polarised): from 7 s (20 atoms, 75 k-points) to 45 s (40 atoms, 36 k-points) on 16 vCPUs, summing to 6.3 min.", "UppASD, classical Heisenberg Monte Carlo temperature scan with the model's ground state (2 spins and 14 couplings per cell, supercells of some thousands of spins): 2.6 min on 16 vCPUs (AMD EPYC).", "Together these used 2.4 vCPU-hours."]}}